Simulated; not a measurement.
{"formula": "Li2PmCoH8", "space_group": "P-3m1", "property": "relaxed structure and formation energy", "method": {"name": "r²SCAN", "program": "our DFT code", "known_error": "On compounds of trivalent lanthanides with 4f in the core in our tests, it missed measured volumes by 1.5% and five formation enthalpies by 0.1 eV per atom on average. Its competing phases and elements may have used any of our builds. Put on one zero, their energies agreed within 0.13 meV per atom in nine of ten, but about one magnetic run in fifty ended in another state."}, "notes": ["A learned potential took the relaxation's first steps, and DFT finished it. No distortion of lower symmetry was looked for, except any that an order of spins or orbitals brings, so the crystal may be unstable against one.", "The hull is built from a list of measured and predicted phases of these elements, in the same method. Most of those were relaxed by a learned potential and then loosely by DFT, which in a few left the potential's cell as it was.", "The density takes Pm's mass number as 145.", "The formation energy leaves out zero-point energy, which matters with so much hydrogen.", "A label such as H1 counts that element's sites, in the structure's order.", "Our list of phases has no other structure of this formula, so none was compared.", "Pm is calculated as trivalent, with its 4f electrons held in the core, so their moment and levels are left out. Its PAW file is pslibrary's, regenerated with an added f projector that was set by agreement with VASP.", "Holding 4f in the core leaves false steps in formation energy from one lanthanide to the next. The energy above the hull mostly cancels these steps. A frozen 4f shell overstates the lanthanides' contraction. In our r²SCAN tests against measured cells, insulators' volumes were typically 2% too large with Pr or Nd and 1 to 2% too small with Dy to Tm, against 0.5% too large with Y, La or Lu.", "Promethium has no stable isotope, so this crystal is radioactive.", "The gap in r²SCAN is typically 20 to 30% too narrow, by our tests."], "structure": {"cell": {"a": 4.336, "c": 5.956}, "sites": [["Li", "2d", "1/3", "2/3", 0.3894], ["Pm", "1a", 0, 0, 0], ["Co", "1b", 0, 0, 0.5], ["H", "2d", "1/3", "2/3", 0.054], ["H", "6i", 0.1625, 0.8375, 0.6504]], "relaxed_in": "r²SCAN", "before_relaxation": {"source": "a calculated one from the Alexandria database", "space_group": "P-3m1", "cell": {"a": 4.315, "c": 5.923}, "sites": [["Li", "2d", "1/3", "2/3", 0.3891], ["Pm", "1a", 0, 0, 0], ["Co", "1b", 0, 0, 0.5], ["H", "2d", "1/3", "2/3", 0.047], ["H", "6i", 0.165, 0.835, 0.6526]]}}, "values": {"formation_energy_eV_per_atom": -0.465, "energy_above_hull_meV_per_atom": 0, "band_gap_eV": 1.41, "gap_is_direct": false, "least_direct_gap_eV": 2.33, "density_g_per_cm3": 3.87, "volume_Å3_per_atom": 8.08, "magnetic_order_without_4f_moments": "none", "dimensions_of_bonding": 3, "is_polar": false, "nearest_neighbours_Å": {"Co–H": 1.51, "Li–H": 2.0, "Pm–H": 2.41}, "neighbours": {"Li": "10 H (1 at 2.00, 3 at 2.02 and 6 at 2.18 Å)", "Pm": "12 H (6 at 2.41 and 6 at 2.52 Å) [PmH₁₂ icosahedron]", "Co": "6 H at 1.51 Å [CoH₆ octahedron]", "H1": "1 Li at 2.00 Å and 3 Pm at 2.52 Å", "H2": "1 Co at 1.51 Å, 3 Li (1 at 2.02 and 2 at 2.18 Å) and 1 Pm at 2.41 Å"}, "shortest_distances_of_other_pairs_Å": {"Li–Co": 2.59, "Li–Li": 2.83, "Pm–Co": 2.98, "Li–Pm": 3.41}, "lowest_mixture_of_other_formulas": [{"formula": "Li3CoH6", "space_group": "P-31c", "share_of_atoms": 0.556, "formation_energy_eV_per_atom": -0.389, "structure_is_from": "our own calculations"}, {"formula": "PmH3", "space_group": "P-3c1", "share_of_atoms": 0.222, "formation_energy_eV_per_atom": -0.679, "structure_is_by_analogy": true}, {"formula": "PmCoH6", "space_group": "R-3m", "share_of_atoms": 0.222, "formation_energy_eV_per_atom": -0.424, "structure_is_from": "Alexandria"}], "energy_above_that_mixture_meV_per_atom": -4}, "notes_on_the_results": {"notes": ["Through its 10 H, Li shares faces with 3 Li, 3 Pm and 3 Co, and corners with 6 Li and 3 Pm. Through its 12 H, Pm shares faces with 6 Li and 2 Co, edges with 6 Pm, and corners with 6 Li. Through its 6 H, Co shares faces with 6 Li and 2 Pm.", "The formation energy is relative to bcc Li, double hcp Pm, ferromagnetic fcc Co (lower in r²SCAN than its usual form) and H₂ molecules.", "No moments survive from a start with parallel spins.", "The band gap is indirect, from Γ to M. The least direct gap lies at Γ."]}, "run_times": {"relaxation_and_ground_state": ["The learned potential PET-OMat, first guess at the structure, which DFT may not use (12 atoms): 13 s on 4 vCPUs (AMD EPYC).", "Our DFT code, r²SCAN single point, 2 runs (12 atoms): 4 s (108 k-points, spin-polarised) and 4 s (525 k-points) on 4 vCPUs (AMD EPYC).", "Our DFT code, r²SCAN relaxation (12 atoms, 108 k-points, 7 steps): 5 s on 4 vCPUs (AMD EPYC).", "Our DFT code, r²SCAN single point with band energies, 2 runs (12 atoms, 108 k-points): 3 s (bands at 11 k-points) and 4 s (bands at 104 k-points) on 4 vCPUs (AMD EPYC).", "Together these used 2.2 vCPU-minutes."]}}